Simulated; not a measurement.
{"formula": "BaO2", "space_group": "Pnma", "property": "Bader charges", "method": {"name": "r²SCAN, with Bader's analysis of the density", "program": "our DFT code", "known_error": "In our tests on over 100 crystals, our DFT code's and VASP's mean charges of an element differed by 0.01 e in the median, and by about 0.3 e at most, in perchlorates, where our DFT code's match a calculation with all the electrons."}, "notes": ["A Bader charge is not an oxidation state: in a salt it's usually smaller, and in an alloy it also counts how the atoms share the space.", "Our own script averages the atoms' charges, and gives any maximum of the density on a bond between two like atoms of a non-metal or metalloid to those atoms.", "The remaining notes are on the crystal's structure and ground state.", "The gap in r²SCAN is typically 20 to 30% too narrow, by our tests."], "structure": {"cell": {"a": 8.6, "b": 5.367, "c": 4.332}, "sites": [["Ba", "4c", 0.1238, 0.25, 0.1607], ["O", "4c", 0.3124, 0.25, 0.6013], ["O", "4c", 0.4293, 0.25, 0.8481]], "relaxed_in": "r²SCAN", "starting_structure": "a guess, made by putting other elements into another crystal's structure, and relaxing or resizing it with learned potentials"}, "values": {"mean_charges_e": {"Ba": 1.59, "O": -0.8}, "mean_basin_volumes_Å3": {"Ba": 22.9, "O": 13.6}}, "ground_state": {"method": "r²SCAN", "program": "our DFT code", "energy_above_hull_meV_per_atom": 23, "magnetic_order": "none"}, "notes_on_the_results": {"notes": ["The remaining notes are on the crystal's structure and ground state.", "The crystal lies 23 meV per atom above another structure of this formula, a measured one (COD 9013413) in space group I4/mmm."]}, "run_times": {"this_property": ["Our DFT code, r²SCAN single point with Bader charges (12 atoms, 180 k-points): 14 s on 4 vCPUs (AMD EPYC)."]}}